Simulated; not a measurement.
{"formula": "Pt3Zn", "space_group": "Pm-3m", "property": "electric field gradients and quadrupole couplings", "method": {"name": "r²SCAN", "program": "dft", "known_error": "In our tests on 74 crystals, 83 quadrupole couplings of various elements lay typically 10% from the measured ones, and within 25% four times in five, though small ones can be far off."}, "notes": ["The gradients are for atoms at rest. Vzz is the tensor's principal value of largest size.", "Spin–orbit coupling is left out, which can move the gradients at and beside Pt. In our tests it moved some heavy elements' by next to nothing, and Bi's in Bi₂Se₃ by over half."], "values": {"sites": {"Pt": {"Vzz_1e21_V_per_m2": null}, "Zn": {"Vzz_1e21_V_per_m2": 0.0}}}, "structure": {"cell": {"a": 3.895}, "sites": [["Pt", "3c", 0, 0.5, 0.5], ["Zn", "1a", 0, 0, 0]], "relaxed_in": "r²SCAN", "starting_structure": "a measured one from the Crystallography Open Database"}, "ground_state": {"method": "r²SCAN", "program": "dft", "energy_above_hull_meV_per_atom": 0, "magnetic_order": "none"}, "notes_on_the_results": {"notes": ["In 10²¹ V/m², Vzz comes out as −7.83 (asymmetry 0.00) at Pt. That isn't given as a value, since it's what is left of large parts that cancel, on which our codes have disagreed."]}, "run_times": {"this_property": ["r²SCAN single point with electric field gradients, 2 runs (4 atoms): 9 s (6,912 k-points) and 17 s (16,000 k-points) on 4 vCPUs (AMD EPYC)."]}}